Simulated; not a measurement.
{"formula": "SrLaCuSi3", "space_group": "Fmmm", "property": "relaxed structure and formation energy", "method": {"name": "r²SCAN", "program": "dft", "known_error": "On alloys and other crystals with few anions or none in our tests, it missed measured formation enthalpies by 0.05 eV per atom and volumes by 1.5% on average. Its competing phases and elements may have used one too. Put on one zero, their energies agreed within 0.13 meV per atom in nine of ten, but about one magnetic run in fifty ended in another state."}, "notes": ["A learned potential took the relaxation's first steps, and DFT finished it. No distortion of lower symmetry was looked for, except any that an order of spins or orbitals brings, so the crystal may be unstable against one.", "The hull is built from a list of measured and predicted phases of these elements, in the same method. Most of those were relaxed by a learned potential and then loosely by DFT, which in a few left the potential's cell as it was.", "In our tests the cohesive energies of 22 transition metals missed by 0.4 eV per atom on average, and a compound carries its elements' errors in proportion.", "The states at the Fermi level are averaged over about 0.1 eV.", "A label such as Si1 counts that element's sites, in the structure's order.", "Our list of phases has no other structure of this formula, so none was compared."], "values": {"formation_energy_eV_per_atom": -0.67, "energy_above_hull_meV_per_atom": 10, "cohesive_energy_eV_per_atom": 4.61, "band_gap_eV": 0.0, "states_at_fermi_level_per_eV_per_atom": 0.44, "unenhanced_sommerfeld_coefficient_mJ_per_K2_per_mol_of_atoms": 1.05, "density_g_per_cm3": 4.73, "volume_Å3_per_atom": 21.89, "magnetic_order": "none", "dimensions_of_bonding": 3, "is_polar": false, "nearest_neighbours_Å": {"Cu–Si": 2.33, "La–Si": 3.23, "Sr–Cu": 3.27}, "neighbours": {"Sr": "4 Cu at 3.27 Å and 8 Si (4 at 3.27 and 4 at 3.28 Å)", "La": "10 Si (2 at 3.23, 4 at 3.25 and 4 at 3.29 Å) and 2 Cu at 3.33 Å", "Cu": "3 Si (2 at 2.33 and 1 at 2.36 Å), 4 Sr at 3.27 Å and 2 La at 3.33 Å", "Si1": "1 Cu at 2.36 Å, 2 Si at 2.40 Å, 2 La at 3.23 Å and 4 Sr at 3.27 Å", "Si2": "1 Cu at 2.33 Å, 2 Si at 2.36 and 2.40 Å, 4 La (2 at 3.25 and 2 at 3.29 Å) and 2 Sr at 3.28 Å"}, "lowest_mixture_of_other_formulas": [{"formula": "La2CuSi3", "space_group": "Fmmm", "share_of_atoms": 0.5, "formation_energy_eV_per_atom": -0.811, "structure_is_from": "Alexandria"}, {"formula": "Sr2CuSi3", "space_group": "Fmmm", "share_of_atoms": 0.5, "formation_energy_eV_per_atom": -0.549, "structure_is_from": "OQMD"}], "energy_above_that_mixture_meV_per_atom": 10}, "structure": {"cell": {"a": 8.169, "b": 9.062, "c": 14.191}, "sites": [["Sr", "8f", 0.25, 0.25, 0.25], ["La", "8h", 0, 0.2423, 0], ["Cu", "8i", 0, 0, 0.333], ["Si", "8i", 0, 0, 0.1668], ["Si", "16n", 0.2447, 0, 0.4167]], "relaxed_in": "r²SCAN", "before_relaxation": {"source": "a calculated one from the Open Quantum Materials Database", "space_group": "Fmmm", "cell": {"a": 8.194, "b": 8.966, "c": 14.247}, "sites": [["Sr", "8f", 0.25, 0.25, 0.25], ["La", "8h", 0, 0.2428, 0], ["Cu", "8i", 0, 0, 0.3337], ["Si", "8i", 0, 0, 0.1669], ["Si", "16n", 0.2467, 0, 0.417]]}}, "notes_on_the_results": {"notes": ["The formation energy is relative to fcc Sr (ferromagnetic in r²SCAN, unlike the real metal; the moments lower it by about 8 meV per atom), double hcp La, fcc Cu and diamond Si.", "The relaxed crystal is itself among the listed phases, one from OQMD.", "No lower state came from starting with parallel or opposed spins."]}, "run_times": {"relaxation_and_ground_state": ["The learned potential PET-MAD, first guess at the structure, which DFT may not use (12 atoms): 11 s on 4 vCPUs (AMD EPYC).", "r²SCAN single point, 7 runs (12 atoms): from 12 s (147 k-points, light settings) to 41 s (147 k-points, spin-polarised, light settings) on 4 vCPUs (AMD EPYC), summing to 2.9 min.", "r²SCAN single point, 5 runs: from 11 s (12 atoms, 360 k-points) to 25 s (24 atoms, 72 k-points, spin-polarised, light settings) on 16 vCPUs (AMD EPYC), summing to 90 s.", "r²SCAN relaxation (12 atoms, 144 k-points, 5 steps): 12 s on 16 vCPUs (AMD EPYC).", "r²SCAN single point with band energies (12 atoms, 189 k-points, bands at 160 k-points): 16 s on 16 vCPUs (AMD EPYC).", "Together these used 44 vCPU-minutes."]}}